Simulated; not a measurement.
{"series": "dissociative adsorption, as the site changes (reaction: H₂Se(g) → SeH* + H*; crystal: Si; face: (001)-2×1; cover of the other sites: none)", "what_changes": "the site", "about": "These values are gathered from the members' own records, and the series may have further members that aren't given here. A pair of members is compared in the methods that have both. The methods disagree on it if two put it in opposite orders, each by more than any stated margin, and it's otherwise too close to tell if one is within that margin. Signs are counted likewise. A percentage is null where the mean size is within the margin. Agreement between methods doesn't show that they're right.", "quantities": [{"quantity": "the reaction energy, in eV", "methods_and_checks": ["Plane-wave PAW DFT on slabs in the DFT code, with no zero-point terms. A learned potential proposed the structures, r²SCAN+rVV10 converged them, and any other method is a single point on those. This sort of step missed our check against measurements. Against 3 measured activation energies of hydrides' and HCl's sticking on Si(001) and Ge(001), with zero-point terms added and the lowest of our mechanisms for each, r²SCAN+rVV10 was off by 0.33 eV on average (98% of their mean size), and too low in each. On the same structures the error was 0.26 eV (77%) in HSE06-D3(BJ), 0.21 eV (62%) in rev-vdW-DF2, 0.19 eV (57%) in RPBE. An apparent activation energy of sticking is only a rough measure of the saddle's energy from the gas. RPBE has no dispersion term, so can put a state that dispersion binds, as it does a large adsorbed molecule, far too high. The methods' agreement is therefore also counted without it."], "members": [{"member": "at facing atoms of two dimer rows (bare Si and bare Si)", "note": "Its own record lists a doubt.", "r²SCAN+rVV10": -2.61, "HSE06-D3(BJ)": -2.57, "rev-vdW-DF2": -2.15, "RPBE": -1.74}, {"member": "at neighbouring atoms of two dimers in one row (bare Si and bare Si)", "note": "Its own record lists a doubt.", "r²SCAN+rVV10": -2.64, "HSE06-D3(BJ)": -2.61, "rev-vdW-DF2": -2.21, "RPBE": -1.82}, {"member": "at the two atoms of one dimer (bare Si and bare Si)", "note": "Its own record lists a doubt.", "r²SCAN+rVV10": -2.76, "HSE06-D3(BJ)": -2.78, "rev-vdW-DF2": -2.51, "RPBE": -2.11}], "agreement": {"margin": 0.03, "all methods but RPBE": {"on_each_member's_sign": {"agree": 3, "disagree": 0}, "on_each_pair's_order": {"agree": 2, "disagree": 0, "too_close_to_tell": 1}}, "all methods": {"on_each_member's_sign": {"agree": 3, "disagree": 0}, "on_each_pair's_order": {"agree": 2, "disagree": 0, "too_close_to_tell": 1}}, "HSE06-D3(BJ) against r²SCAN+rVV10": {"on_each_member's_sign": {"agree": 3, "disagree": 0}, "on_each_pair's_order": {"agree": 2, "disagree": 0, "too_close_to_tell": 1}, "mean_difference": 0.0167, "mean_absolute_difference_as_percent_of_the_mean_size": 1.1, "mean_absolute_difference_in_changes_between_members_as_percent_of_their_mean_size": 40.0}, "rev-vdW-DF2 against r²SCAN+rVV10": {"on_each_member's_sign": {"agree": 3, "disagree": 0}, "on_each_pair's_order": {"agree": 2, "disagree": 0, "too_close_to_tell": 1}, "mean_difference": 0.38, "mean_absolute_difference_as_percent_of_the_mean_size": 14.2, "mean_absolute_difference_in_changes_between_members_as_percent_of_their_mean_size": 140.0}, "RPBE against r²SCAN+rVV10": {"on_each_member's_sign": {"agree": 3, "disagree": 0}, "on_each_pair's_order": {"agree": 2, "disagree": 0, "too_close_to_tell": 1}, "mean_difference": 0.78, "mean_absolute_difference_as_percent_of_the_mean_size": 29.2, "mean_absolute_difference_in_changes_between_members_as_percent_of_their_mean_size": 146.7}}}]}